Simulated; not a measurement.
{"formula": "Na2SrThS4", "space_group": "P2/m", "property": "spin–orbit splittings at the band edges", "method": {"name": "r²SCAN with spin–orbit coupling", "program": "dft", "known_error": "In our tests on 11 semiconductors with no atom heavier than tellurium, r²SCAN's split-off energies were typically 5% under the measured ones (in Carrier and Wei, arXiv:cond-mat/0403409), while its gaps are usually too narrow, and its spin splittings have had only one test against measurement (Sakano et al., arXiv:1205.3005)."}, "notes": ["The bands, and so the gap, were made self-consistent with spin–orbit coupling, with no atom moved.", "The crystal has an inversion, which with time reversal keeps every level twofold, so no band's spins are split.", "Coordinates of k are in the reciprocal axes of the conventional cell.", "The remaining notes are on the crystal's structure and ground state.", "The gap in r²SCAN+rVV10 is typically 20 to 30% too narrow, by our tests."], "structure": {"cell": {"a": 6.973, "b": 4.183, "c": 7.245, "beta": 109.84}, "sites": [["Na", "1a", 0, 0, 0], ["Na", "1f", 0, 0.5, 0.5], ["Sr", "1e", 0.5, 0.5, 0], ["Th", "1g", 0.5, 0, 0.5], ["S", "2m", 0.2617, 0, 0.7349], ["S", "2n", 0.2628, 0.5, 0.2692]], "relaxed_in": "r²SCAN+rVV10", "starting_structure": "a calculated one from the Alexandria database"}, "values": {"r²SCAN_gap_without_the_coupling_eV": 2.74, "r²SCAN_gap_with_the_coupling_eV": 2.74, "valence_top_at": "near k = (0.29, 0.08, −0.37)", "conduction_bottom_at": "Γ", "valence_spin_splitting_meV": 0, "valence_spin_splitting_coefficient_α_eV_Å": 0, "conduction_spin_splitting_meV": 0, "conduction_spin_splitting_coefficient_α_eV_Å": 0}, "ground_state": {"method": "r²SCAN+rVV10", "program": "dft", "energy_above_hull_meV_per_atom": 26, "magnetic_order": "none"}, "notes_on_the_results": {"notes": ["Without the coupling, neither edge is a threefold level that lies clear of the other bands, so no split-off energy is given."]}, "run_times": {"this_property": ["r²SCAN single point, 2 runs (8 atoms): 8 s (48 k-points) and 14 s (200 k-points) on 4 vCPUs (Intel Xeon).", "r²SCAN single point with band energies, 2 runs (8 atoms, 48 k-points): 9 s (bands at 24 k-points) and 20 s (bands at 115 k-points) on 4 vCPUs (Intel Xeon).", "r²SCAN+SOC single point with band energies (8 atoms, 48 k-points, with a search for the band edges over many further k-points): 9 s on 16 vCPUs (Intel Xeon).", "Together these used 5.8 vCPU-minutes."]}}